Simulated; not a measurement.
{"formula": "HgCdTe2", "space_group": "P-4m2", "property": "refractive index and optical absorption", "method": {"name": "r²SCAN with spin–orbit coupling, by independent particles, with the shift that would give HSE06's gap without the coupling, and without excitons, local fields or phonons", "program": "dft"}, "notes": ["Optical spectrum by independent particles, in the DFT code with r²SCAN and spin–orbit coupling, on the structure that r²SCAN+rVV10 relaxed, without excitons, local fields or phonons. Each transition is smeared by 0.1 eV, which limits how well an onset is placed.", "The remaining notes are on the crystal's structure and ground state.", "The ground state's two gaps alone don't show whether spin–orbit coupling has inverted the bands.", "With spin–orbit coupling a gap in r²SCAN+rVV10 is usually too narrow, unless the bands are inverted, so it needn't be nearer the real one than the gap without."], "caution": "Some of these results are doubtful; see the notes after them.", "values": {"refractive_index_at_589_nm": null, "onset_of_direct_absorption_at_1_per_μm_eV": null}, "structure": {"cell": {"a": 4.615, "c": 6.511}, "sites": [["Hg", "1a", 0, 0, 0], ["Cd", "1c", 0.5, 0.5, 0.5], ["Te", "2g", 0, 0.5, 0.2511]], "relaxed_in": "r²SCAN+rVV10", "starting_structure": "an ordered model of a disordered alloy, made by putting other elements into a structure from the Materials Project or the Crystallography Open Database and relaxing it with the learned potential PET-OMat"}, "ground_state": {"method": "r²SCAN+rVV10", "program": "dft", "energy_above_hull_meV_per_atom": 5, "magnetic_order": "none"}, "notes_on_the_results": {"notes": ["Since the unshifted direct gap with the coupling is so narrow, none of the figures in these notes is given as a value.", "Every transition is moved up by 0.38 eV, which without the coupling would make the least direct gap 0.72 eV, as in HSE06. The coupling narrows r²SCAN's least direct gap by 0.25 eV, to 0.09 eV, which the shift makes 0.47 eV. It narrows r²SCAN's band gap by 0.25 eV, and the same change turns the 0.72 eV in HSE06 into 0.47 eV.", "Averaged over polarisations, absorption reaches 1 per μm (10⁴ cm⁻¹) at 0.47 eV, which is at the band gap of 0.47 eV, and 10 per μm at 1.98 eV. At 589 nm (2.10 eV) it is 13 per μm.", "Up to 7 eV, the mean ε₂ has peaks of 8.4 at 2.9 eV, 11 at 5.2 eV and 7.9 at 6.3 eV.", "With the ions held, the mean permittivity is 12.38 in the static limit, for a long-wave index of 3.52 and a birefringence of 0.039. At 589 nm the mean refractive index is 3.48 (3.49 across c and 3.44 along c), with a birefringence of 0.047. That photon's energy lies above the direct gap, so the index there is the real part of a complex one, and can change fast with the wavelength. The mean index doesn't rise from 656 nm to 486, where it is 3.31 and 3.26, so it has no Abbe number.", "Sunlight (AM1.5G) offers 66.8 mA/cm² above the band gap of 0.47 eV, of which a film 500 nm thick on a mirror, with no reflection at its front, absorbs 65.3. With only the radiative loss of a perfect absorber with that gap, the film's efficiency would be 13.0%.", "Without the coupling, by the same functional and shift, absorption would reach 1 per μm at 0.72 eV, which is at its band gap of 0.72 eV; at 589 nm the absorption would be 10 per μm and the index 3.46; the film's efficiency would be 22.9%.", "The shift exceeds the unshifted direct gap with the coupling, so the strength of the absorption near the edge is uncertain. With the coupling the unshifted direct gap is under 0.15 eV. In this sum one k-point at so narrow a gap stands for its whole cell of the mesh, or is missed, so the absorption near the edge and the permittivity can be out several times over.", "The remaining notes are on the crystal's structure and ground state.", "In r²SCAN+rVV10, a gap as narrow as this crystal's is often half the real one, or less."], "on_the_method": {"known_error": "Our tests don't cover a spectrum that fails its checks."}}, "run_times": {"this_property": ["r²SCAN single point, 2 runs (4 atoms): 6 s (64 k-points) and 9 s (256 k-points) on 4 vCPUs (AMD EPYC).", "r²SCAN single point with band energies, 3 runs (4 atoms, 150 k-points): from 7 s (bands at 3 k-points) to 12 s (bands at 90 k-points) on 4 vCPUs (AMD EPYC), summing to 27 s.", "HSE06 single point (4 atoms, 108 k-points): 9 s on 16 vCPUs (Intel Xeon Platinum 8488C).", "r²SCAN+SOC single point with band energies (4 atoms, 96 k-points, with a search for the band edges over many further k-points): 8 s on 16 vCPUs (AMD EPYC).", "r²SCAN+SOC ground state and band symmetries (4 atoms, 144 k-points): 17 s on 16 vCPUs (AMD EPYC).", "r²SCAN+SOC single point with independent-particle optics (4 atoms, 256 k-points, 16,384-point k-mesh for the optics, 50 empty bands): 33 min on 16 vCPUs (AMD EPYC).", "r²SCAN single point with independent-particle optics (4 atoms, 256 k-points, 16,384-point k-mesh for the optics, 25 empty bands): 2.1 min on 16 vCPUs (AMD EPYC).", "r²SCAN single point with independent-particle optics (4 atoms, 256 k-points, 25 empty bands): 2.9 min on 4 vCPUs (AMD EPYC).", "Together these used 9.7 vCPU-hours."]}}